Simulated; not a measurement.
{"formula": "LaNbO4", "space_group": "I4_1/a", "property": "vacancy", "of": {"defect": "Nb vacancy", "ends_as": "O on Nb's site beside a vacancy of O", "charge": 0}, "method": {"name": "r²SCAN supercell, relaxed in a fixed cell", "program": "our DFT code", "known_error": "In 25 pure metals the vacancy's energy was 0.3 eV from the measured one on average and up to 1.1 eV off, and five vacancies other than O's in compounds with a gap were 0.2 to 1.1 eV too low; no alloy or metallic compound was checked, and of magnetic compounds only two oxides, whose O vacancies were 0.3 and 0.9 eV too high."}, "notes": ["It is in a supercell of 60 atoms that repeats every 10.3 Å.", "In the compound the chemical potential of Nb is at most its element's, and wherever it is lower, the vacancy costs less by as much.", "Only the neutral defect was calculated, though in a crystal with a gap a charged one may cost less.", "The remaining notes are on the crystal's structure and ground state.", "In a wide-gap oxide of Ti, V, Nb, Ta, Mo or W, the gap in r²SCAN is typically 0 to 15% below the measured edge of absorption, by our tests."], "caution": "Some of these results are doubtful; see the notes after them.", "values": {"formation_energy_with_its_atom_put_in_its_element_eV": 13.85, "the_same_with_no_atom_moved_eV": 18.73, "element_as": "bcc Nb (space group Im-3m)", "change_of_net_moment_muB": 1.0, "is_lower_by_another_search": true}, "structure": {"origin_choice": 2, "cell": {"a": 5.406, "c": 11.625}, "sites": [["La", "4a", 0, 0.25, 0.125], ["Nb", "4b", 0, 0.25, 0.625], ["O", "16f", 0.1609, 0.0067, 0.7109]], "relaxed_in": "r²SCAN", "starting_structure": "a calculated one from the Materials Project"}, "ground_state": {"method": "r²SCAN", "program": "our DFT code", "energy_above_hull_meV_per_atom": 0, "magnetic_order": "none"}, "notes_on_the_results": {"notes": ["Relaxing moves the nearest atoms: 4 O by between 1.41 Å inwards and 0.61 Å outwards. That counts only the distance from the site, and the whole move is up to 2.13 Å. One O atom moves into the empty site and leaves its own, so the defect is an antisite beside a vacancy of O. The distances that shorten by 0.4 Å or more, to under 3.6 Å, are 1 Nb–O from 2.95 to 2.06 Å, 1 O–O from 2.99 to 1.33 Å, 1 O–O from 3.15 to 1.35 Å, 1 Nb–O from 2.95 to 2.52 Å, 1 La–O from 5.47 to 3.53 Å, 1 Nb–O from 4.26 to 3.58 Å and 2 more, which may include new bonds.", "The crystal's gap in r²SCAN is 4.68 eV, and the vacancy leaves 2.0 electrons in it, about 0.4 eV above the valence band, and 1.0 empty states in it, about 2.0 eV above the valence band. Further filled levels lie up to about 0.3 eV above the valence band.", "Many real oxides, nitrides and halides trap a hole on one or two anions beside a cation's vacancy, and a functional without exact exchange tends to spread it. So such a vacancy's empty levels may lie much deeper in the gap, and nothing here shows that it is a shallow acceptor.", "One La lies 6.7 Å away, about as far as the supercell reaches, yet its bond to one O, which is 4.3 Å from the defect, goes from 2.51 to 2.62 Å. So the distortion may be that of the defect and its copies together, and a lone one's may differ. A learned potential (PET-OMat) gave DFT its first guess. It also pushed the atoms around this vacancy to look for other minima, and the lowest that it reached in that way led DFT to a higher form. Four further starting structures for DFT had a new bond or two between the vacancy's anions. One of those gave the lowest form. Also relaxed: the same site from a pushed guess, 0.22 eV higher (its largest move is O's 1.91 Å, its shortest new contact is O–O at 1.34 Å and its highest filled level lies about 0.6 eV above the valence band); the same site from a starting structure with bonded anions, 0.86 eV higher (its largest move is O's 1.40 Å, its shortest new contact is O–O at 1.38 Å and its highest filled level lies about 1.9 eV above the valence band); the same site from a starting structure with bonded anions, 1.58 eV higher (its largest move is O's 1.69 Å, its shortest new contact is O–O at 1.20 Å and its highest filled level lies about 0.9 eV above the valence band); the same site from a starting structure with bonded anions, 2.51 eV higher; the same site from the undistorted crystal, 3.92 eV higher.", "Our separate study of its charges, by VASP in the same functional, gave the neutral vacancy 13.32 eV against its element. So a lower form may have been missed here, though that study's supercell and single k-point may account for a few tenths of an eV."]}, "run_times": {"this_property": ["The learned potential PET-OMat, relaxations of a supercell with a vacancy (59 atoms, 1 defect position): 1.7 min on 16 vCPUs (AMD EPYC).", "Our DFT code, r²SCAN relaxation in a fixed cell, 13 runs (2×2×2 k-mesh): from 25 s (59 atoms, 10 steps) to 96 s (59 atoms, 17 steps) on 16 vCPUs, summing to 10 min.", "Our DFT code, r²SCAN single point, 16 runs (59 atoms, spin-polarised): from 17 s (2×2×2 k-mesh) to 93 s (3×3×3 k-mesh) on 16 vCPUs (AMD EPYC), summing to 9.6 min.", "Our DFT code, r²SCAN single point, 2 runs (12 atoms): 6 s (40 k-points) and 8 s (135 k-points) on 4 vCPUs (AMD EPYC).", "Together these used 5.7 vCPU-hours.", "Its runs, timed or not, include those on the perfect crystal, but not any shared ones behind its element's energy."]}}